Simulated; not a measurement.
{"formula": "Zr5Ru4Ga", "space_group": "P4/mmm", "property": "Bader charges", "method": {"name": "r²SCAN, with Bader's analysis of the density", "program": "our DFT code", "known_error": "In our tests on over 100 crystals, our DFT code's and VASP's mean charges of an element differed by 0.01 e in the median, and by about 0.3 e at most, in perchlorates, where our DFT code's match a calculation with all the electrons."}, "notes": ["Sites are numbered by element in the order of the structure's list, and are given only where an element's atoms differ by 0.05 e or more.", "A Bader charge is not an oxidation state: in a salt it's usually smaller, and in an alloy it also counts how the atoms share the space.", "Our own script averages the atoms' charges, and gives any maximum of the density on a bond between two like atoms of a non-metal or metalloid to those atoms.", "Electrons between the atoms, as in an electride, count as an atom's unless the density has a maximum there."], "structure": {"cell": {"a": 3.268, "c": 16.481}, "sites": [["Zr", "1a", 0, 0, 0], ["Zr", "2g", 0, 0, 0.1969], ["Zr", "2g", 0, 0, 0.3924], ["Ru", "2h", 0.5, 0.5, 0.0983], ["Ru", "2h", 0.5, 0.5, 0.2955], ["Ga", "1d", 0.5, 0.5, 0.5]], "relaxed_in": "r²SCAN", "starting_structure": "a calculated one from the Alexandria database"}, "values": {"mean_charges_e": {"Zr": 1.47, "Ru": -1.56, "Ga": -1.1}, "charges_of_unlike_sites_e": {"Zr1": 1.55, "Zr2": 1.55, "Zr3": 1.34}, "mean_basin_volumes_Å3": {"Zr": 13.7, "Ru": 21.6, "Ga": 21.1}}, "ground_state": {"method": "r²SCAN", "program": "our DFT code", "energy_above_hull_meV_per_atom": 65, "magnetic_order": "none"}, "run_times": {"this_property": ["Our DFT code, r²SCAN single point with Bader charges (10 atoms, 484 k-points): 24 s on 4 vCPUs (AMD EPYC)."]}}